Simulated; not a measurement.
{"series": "Guests making the same hops into vacancies of amorphous W₃₆Si₁₄N₅₀, in which only the guest changes", "guest": "Rh", "host": "amorphous W₃₆Si₁₄N₅₀", "what": "One Rh atom on a site of W, hopping into a vacancy of that site's element beside it. A real glass needn't diffuse by vacancies, which can close up, above all when it's warm.", "method": "Plane-wave PAW DFT in our DFT code, in neutral cells at the host's own lattice, with a Gaussian smearing of 0.1 eV and no vibrational terms. r²SCAN relaxed the atoms to about 0.025 eV/Å, and ran climbing-image elastic bands to 0.06, at the one k-point (¼, ¼, ¼) and without the program's default test that a top has only one unstable direction. Its energies are single points with a search for lower electronic states, on a shifted 2×2×2 mesh, with a smooth cutoff centred on 510 eV, and are extrapolated to no smearing. PBEsol and RPBE have the same structures, scaled to the host's volume in that functional, with no relaxation or search of their own, so a very low barrier can come out negative. They start from r²SCAN's state, or for a foreign guest from V to Ni afresh, with a moment on it.", "search": "The learned potential PET-MAD-S 1.6 tried 24 random vacancies, each with up to three of its nearest like atoms. 24 stayed open at both ends of a hop with a barrier, and each took its easiest such hop. r²SCAN ran 12 of them for the host's own atom, and these are among those that it confirmed. So they aren't a fair sample of all its sites, and probably favour that atom over a guest. A guest starts from that atom's band. The potential also relaxed three bowed paths for it, and r²SCAN ran the lowest that went another way, if that was about as low. Other neighbours' hops, and the vacancy's way back round the guest, weren't tried.", "definitions": "The substitution energy is that of exchanging a host atom for the guest, with both elements as reservoirs. It and the binding count from any lower state to which the host relaxed once its atom was put back (host_settled_by_eV). A vacancy's formation energy is against its own element too. The binding is positive where the guest makes the vacancy cheaper to form. The barrier is the path's top over its start. The activation over the host's own atom is the guest's barrier, less that atom's on the same hop and less the binding. An element's reference is its crystal, relaxed in each functional: face-centred cubic Rh; body-centred cubic W. A rate is (kT/h) exp(−barrier/kT), with that prefactor assumed, for a guest that is already at the start. It ignores the hop back, and so is no rate of diffusion. Neighbours lie within 0.45 Å of the sum of the two covalent radii. Charges and volumes are Bader's, and are null where the program warned of unstable basins at or beside the guest, and for Be, whose charges proved erratic. Moments are Hirshfeld's, and in a host that is otherwise no magnet a small one on the cell alone may be an artefact. atoms_near lists those within 3.6 Å of the guest, by their x, y and z from it in Å. band is at the one k-point, and gives each image's distance of the guest from its start in Å, and its energy in eV. Of the other bands, an unfinished one was usually stopped as too high, so its top is no saddle, and one to no well ends under 0.05 eV below its top. band's_warnings are the program's own codes. estimated_change_at_a_relaxed_volume_eV comes from the pressures and the bulk modulus, and isn't included in any value.", "lab_check": "This sort of host hasn't been checked. In metallic glasses, changes between guests in the main method's mean activation over the host's own atom missed those in measured activation energies of diffusion by 105% of their size.", "known_errors": "Sites differ, and one guest's barriers in one host scatter by a median 60% of their mean. A missed path leaves a barrier too high. Twice as many bowed paths from another seed moved 48 barriers by a mean of 0.000 eV (0.0% of their mean size). Going from the one k-point to the mesh moved 1309 barriers of voids and vacancies by a mean of 0.05 eV (5% of their mean size), and a 3×3×3 mesh then moved 16 voids' barriers by a mean of 0.02 eV (1% of their mean size). VASP's r²SCAN, on the same structures, differed from 23 barriers by a mean of 0.005 eV (0.5% of their mean size). The test of a top's order left 13 voids' barriers unchanged, 12 of them in metallic glasses. Three more, in trial cells of nitrides, gave no comparison, as the repeat found a lower start. No larger cell was tried.", "the_host": {"cells": "3 periodic cells with no surface, chosen from four or five for a low energy and no strong Bragg peak, though so small a cell can be partly ordered or demixed. Learned potentials quenched them from the melt (NEP89, under 1 GPa, at about 100 K/ps; PET-MAD-S 1.6 at about 200 K/ps), with springs to keep hot anions from pairing. The learned PET-MAD-S 1.6 annealed each briefly and kept whichever of 410 or more local disturbances, swaps of unlike atoms among them, lowered it, and r²SCAN relaxed it to about zero stress. Such a glass can still settle further, and a deposited film can be more porous, less pure or crystalline.", "atoms_in_a_cell": {"N": 56, "Si": 16, "W": 40}, "in_r²SCAN_without_spin": {"density_g_cm3": 10.64, "one_cell's_rough_bulk_modulus_GPa": 210, "states_at_the_Fermi_level_per_eV_and_atom": 0.23}}, "over_the_hops": {"on_W_sites": {"substitution_energy_eV": {"count": 4, "mean": {"PBEsol": -0.02, "RPBE": -0.14}, "r²SCAN's_range": [-1.15], "r²SCAN's_standard_error": 0.38, "methods'_agreement_beyond_0.05_eV": {"on_each_member's_sign": {"agree": 4, "disagree": 0}, "on_each_pair's_order": {"agree": 6, "disagree": 0}}}, "barrier_eV": {"count": 4, "mean": {"r²SCAN": 1.01, "PBEsol": 1.18, "RPBE": 0.95}, "r²SCAN's_range": [0.48, 2.01], "r²SCAN's_standard_error": 0.34, "methods'_agreement_beyond_0.05_eV": {"on_each_member's_sign": {"agree": 4, "disagree": 0}, "on_each_pair's_order": {"agree": 5, "disagree": 0, "too_close_to_tell": 1}}}, "activation_over_the_host's_own_atom_eV": {"count": 2, "mean": {"PBEsol": -0.47, "RPBE": -0.56}, "r²SCAN's_range": [-0.02], "r²SCAN's_standard_error": 0.55, "methods'_agreement_beyond_0.05_eV": {"on_each_member's_sign": {"agree": 1, "disagree": 1}, "on_each_pair's_order": {"agree": 1, "disagree": 0}}}}}, "hops": [{"hop": 1, "cell": 1, "between_sites_of": "W", "barrier_eV": {"r²SCAN": 0.48, "PBEsol": 0.56}, "end_over_start_eV": {"r²SCAN": 0.36, "PBEsol": 0.39}, "substitution_energy_eV": {"r²SCAN": -1.15, "PBEsol": -1.02, "RPBE": -1.12}, "activation_over_the_host's_own_atom_eV": {"r²SCAN": -0.02, "PBEsol": 0.08, "RPBE": -0.06}, "log10_of_the_hop's_rate_per_s": {"100 °C": {"r²SCAN": 6.5, "PBEsol": 5.3, "RPBE": 7.3, "spread": 2.0}, "400 °C": {"r²SCAN": 9.6, "PBEsol": 9.0, "RPBE": 10.0, "spread": 1.0}}, "in_r²SCAN": {"with_no_vacancy": {"distance_from_the_site_Å": 0.3, "neighbours": {"N": {"count": 2, "shortest_Å": 2.4, "mean_Å": 2.41}, "Si": {"count": 3, "shortest_Å": 2.41, "mean_Å": 2.54}, "W": {"count": 4, "shortest_Å": 2.45, "mean_Å": 2.77}}, "charge_e": -0.48, "volume_Å³": 17.8, "moment_μB": 0.0}, "at_the_start": {"neighbours": {"N": {"count": 1, "shortest_Å": 2.28, "mean_Å": 2.28}, "Si": {"count": 3, "shortest_Å": 2.36, "mean_Å": 2.48}, "W": {"count": 4, "shortest_Å": 2.76, "mean_Å": 3.01}}, "charge_e": -0.45, "volume_Å³": 20.9, "moment_μB": 0.0, "cell's_moment_μB": 0.3, "atoms_near": "N -1.10 -1.98 0.20; Si 0.28 1.88 1.40; Si 0.32 -0.44 -2.46; Si 1.81 1.47 -1.08; W 2.32 -1.09 -1.03; N 2.34 -1.08 1.04; W 0.35 -2.69 -1.04; W -2.78 -0.85 0.17; N 1.46 1.23 2.55; N 0.85 2.21 -2.28; N 0.42 3.31 0.59; W -2.43 1.37 2.06; N -2.65 -0.61 2.16; N -2.59 -1.28 -1.96; Si 2.72 0.05 2.25"}, "at_the_top": {"neighbours": {"N": {"count": 1, "shortest_Å": 2.3, "mean_Å": 2.3}, "Si": {"count": 3, "shortest_Å": 2.4, "mean_Å": 2.44}, "W": {"count": 4, "shortest_Å": 3.04, "mean_Å": 3.14}}, "charge_e": -0.3, "volume_Å³": 20.4, "moment_μB": 0.6, "cell's_moment_μB": 0.5, "moment's_size_in_each_method_μB": {"r²SCAN": 0.6, "PBEsol": 0.0, "RPBE": 0.3}, "atoms_near": "N 0.99 1.45 -1.49; Si 0.61 -1.26 -1.94; Si 0.48 1.19 2.06; Si 2.32 0.81 -0.54; W 2.43 -1.80 -0.28; W -2.52 -1.49 0.82; W -1.62 -0.24 -2.58; N 0.59 2.69 1.34; N -0.96 -2.78 0.89; N -2.38 -1.96 -1.26; N -2.56 1.58 -1.55; W 0.50 -3.36 -0.35; N -2.30 2.20 1.46; N 2.54 -1.77 1.71; N -3.54 0.08 0.21"}, "moving_most_across_the_top": "the guest", "at_the_end": {"neighbours": {"N": {"count": 4, "shortest_Å": 2.04, "mean_Å": 2.2}, "Si": {"count": 1, "shortest_Å": 2.36, "mean_Å": 2.36}, "W": {"count": 4, "shortest_Å": 3.18, "mean_Å": 3.27}}, "charge_e": 0.35, "volume_Å³": 18.0, "moment_μB": 0.0}, "jump_Å": 2.36, "neighbours_left_behind": 6, "other_atoms_that_moved_over_1_Å": [], "band": [[0.0, 0.0], [0.3, 0.12], [0.7, 0.43], [1.0], [1.4, 0.4], [1.6, 0.06], [1.7, 0.19], [1.9, 0.52], [2.4, 0.43]], "band's_warnings": ["neb_end_point"], "moved_with_spin": false, "rise_in_the_cell's_pressure_from_start_to_top_GPa": 0.49, "estimated_change_at_a_relaxed_volume_eV": {"barrier": -0.02}}}, {"hop": 2, "cell": 1, "between_sites_of": "W", "doubts": ["Some of these results are doubtful; see the notes after them."], "barrier_eV": {"r²SCAN": 0.77, "PBEsol": 1.04, "RPBE": 0.73}, "end_over_start_eV": {"r²SCAN": 0.28, "PBEsol": 0.41, "RPBE": 0.42}, "substitution_energy_eV": {"PBEsol": 0.94, "RPBE": 0.61}, "activation_over_the_host's_own_atom_eV": {"PBEsol": -1.01, "RPBE": -1.05}, "log10_of_the_hop's_rate_per_s": {"100 °C": {"r²SCAN": 2.5, "PBEsol": -1.2, "RPBE": 3.0, "spread": 4.2}, "400 °C": {"r²SCAN": 7.4, "PBEsol": 5.3, "RPBE": 7.7, "spread": 2.4}}, "in_r²SCAN": {"with_no_vacancy": {"distance_from_the_site_Å": 0.5, "neighbours": {"N": {"count": 4, "shortest_Å": 2.05, "mean_Å": 2.22}, "Si": {"count": 1, "shortest_Å": 2.35, "mean_Å": 2.35}, "W": {"count": 7, "shortest_Å": 2.7, "mean_Å": 3.09}}, "charge_e": 0.12, "volume_Å³": 15.7, "moment_μB": 0.0}, "at_the_start": {"neighbours": {"N": {"count": 3, "shortest_Å": 2.0, "mean_Å": 2.16}, "Si": {"count": 1, "shortest_Å": 2.37, "mean_Å": 2.37}, "W": {"count": 6, "shortest_Å": 2.64, "mean_Å": 2.98}}, "charge_e": -0.02, "volume_Å³": 16.4, "moment_μB": 0.0}, "at_the_top": {"neighbours": {"N": {"count": 3, "shortest_Å": 1.94, "mean_Å": 2.02}, "W": {"count": 6, "shortest_Å": 2.68, "mean_Å": 2.97}}, "charge_e": 0.38, "volume_Å³": 16.2, "moment_μB": 0.0, "atoms_near": "N 0.94 -1.48 -0.85; N -1.13 1.30 -1.02; N -0.33 0.92 1.87; W 1.75 0.46 1.97; W 1.30 -2.19 1.01; W -2.14 1.76 0.65; N -2.16 -1.76 -0.93; N 2.40 1.79 0.17; W 0.78 -1.15 -2.67; W -2.24 -0.37 -2.20; N -0.93 -2.63 1.50; N 2.96 -1.07 1.07; W -0.52 1.88 -2.78; N -0.68 0.05 -3.38; W -2.01 0.30 2.94"}, "moving_most_across_the_top": "W, 3.4 Å from the guest", "at_the_end": {"neighbours": {"N": {"count": 3, "shortest_Å": 2.01, "mean_Å": 2.02}, "W": {"count": 5, "shortest_Å": 2.65, "mean_Å": 2.86}}, "charge_e": 0.37, "volume_Å³": 16.7, "moment_μB": 0.0, "cell's_moment_μB": 0.6}, "jump_Å": 1.86, "neighbours_left_behind": 5, "other_atoms_that_moved_over_1_Å": [], "band": [[0.0, 0.0], [0.2, 0.19], [0.9, 0.54], [1.5, 0.26], [1.8, 0.09], [1.7, 0.28], [1.6, 0.65], [1.6, 0.73], [1.7], [1.7, 0.4], [1.9, 0.35]], "moved_with_spin": false, "rise_in_the_cell's_pressure_from_start_to_top_GPa": 1.76, "estimated_change_at_a_relaxed_volume_eV": {"barrier": -0.04}}, "notes_on_the_results": {"doubts": ["The motion across the top is chiefly that of other atoms, so the barrier of the hopping atom's own step may differ.", "At the end, the guest lies over 1 Å from its place in the hop of the host's own atom."]}}, {"hop": 3, "cell": 2, "between_sites_of": "W", "no_binding": "Beside the vacancy the guest led to an arrangement that is lower for the host's own atom too, and that gain would count as binding.", "doubts": ["Some of these results are doubtful; see the notes after them."], "barrier_eV": {"r²SCAN": 0.78, "PBEsol": 0.94, "RPBE": 0.75}, "end_over_start_eV": {"RPBE": 0.79}, "substitution_energy_eV": {"r²SCAN": 0.06, "PBEsol": 0.09, "RPBE": 0.15}, "log10_of_the_hop's_rate_per_s": {"100 °C": {"r²SCAN": 2.4, "PBEsol": 0.2, "RPBE": 2.8, "spread": 2.6}, "400 °C": {"r²SCAN": 7.3, "PBEsol": 6.1, "RPBE": 7.5, "spread": 1.4}}, "host_settled_by_eV": {"r²SCAN": 0.35}, "in_r²SCAN": {"with_no_vacancy": {"distance_from_the_site_Å": 0.3, "neighbours": {"N": {"count": 3, "shortest_Å": 2.05, "mean_Å": 2.11}, "Si": {"count": 2, "shortest_Å": 2.46, "mean_Å": 2.51}, "W": {"count": 5, "shortest_Å": 2.75, "mean_Å": 2.89}}, "charge_e": 0.04, "volume_Å³": 15.4, "moment_μB": 0.0, "cell's_moment_μB": 0.4}, "at_the_start": {"neighbours": {"N": {"count": 3, "shortest_Å": 2.03, "mean_Å": 2.16}, "Si": {"count": 1, "shortest_Å": 2.3, "mean_Å": 2.3}, "W": {"count": 6, "shortest_Å": 2.62, "mean_Å": 2.99}}, "charge_e": -0.11, "volume_Å³": 17.0, "moment_μB": 0.0, "atoms_near": "N 0.71 -1.81 0.59; N 0.86 0.81 1.73; Si -1.75 1.47 0.29; N -0.45 0.24 -2.30; W 1.45 2.15 0.30; W -0.25 2.11 -1.78; W 2.37 -0.56 1.49; W -2.84 -0.96 0.53; Si 0.26 -1.24 -2.81; W 2.14 -2.17 -0.76; N 1.78 1.93 -1.77; N -0.50 -2.50 -2.06; W -0.08 2.51 2.41; W 3.18 0.42 -1.62; N 2.04 -1.29 -2.66"}, "at_the_top": {"neighbours": {"N": {"count": 3, "shortest_Å": 2.12, "mean_Å": 2.26}, "Si": {"count": 1, "shortest_Å": 2.34, "mean_Å": 2.34}, "W": {"count": 6, "shortest_Å": 2.6, "mean_Å": 2.96}}, "charge_e": -0.1, "volume_Å³": 17.5, "moment_μB": 0.0, "atoms_near": "N 1.87 0.98 -0.17; N -0.50 1.49 1.50; Si -0.70 1.56 -1.60; N -0.63 -1.38 1.97; W -2.00 -0.93 -1.37; N 1.67 -1.52 -1.31; W -2.28 1.32 0.68; W 0.87 2.64 0.60; W -2.49 -1.36 1.02; W -0.98 0.25 3.07; W 3.32 -0.42 -0.43; W 2.29 2.26 -1.58; W 1.97 -2.99 -0.19"}, "moving_most_across_the_top": "N, 2.2 Å from the guest", "at_the_end": {"neighbours": {"N": {"count": 4, "shortest_Å": 1.99, "mean_Å": 2.23}, "Si": {"count": 1, "shortest_Å": 2.4, "mean_Å": 2.4}, "W": {"count": 7, "shortest_Å": 2.6, "mean_Å": 3.06}}, "charge_e": 0.12, "volume_Å³": 16.6, "moment_μB": 0.0}, "jump_Å": 2.0, "neighbours_left_behind": 4, "other_atoms_that_moved_over_1_Å": [], "band": [[0.0, 0.0], [0.5, 0.13], [1.1, 0.04], [1.8, 0.22], [2.1, 0.34], [2.1, 0.75], [2.0, 0.54], [2.0, 0.55]], "band's_warnings": ["neb_end_point"], "moved_with_spin": false, "rise_in_the_cell's_pressure_from_start_to_top_GPa": 0.51, "estimated_change_at_a_relaxed_volume_eV": {"barrier": -0.02}}, "notes_on_the_results": {"doubts": ["The motion across the top is chiefly that of other atoms, so the barrier of the hopping atom's own step may differ.", "The host settled by 0.3 eV around this guest, so its cell is no longer quite the one that other guests met."]}}, {"hop": 4, "cell": 3, "between_sites_of": "W", "no_binding": "Beside the vacancy the guest led to an arrangement that is lower for the host's own atom too, and that gain would count as binding.", "barrier_eV": {"r²SCAN": 2.01, "PBEsol": 2.18, "RPBE": 1.89}, "end_over_start_eV": {"r²SCAN": 0.69, "PBEsol": 0.94, "RPBE": 0.78}, "substitution_energy_eV": {"r²SCAN": -0.22, "PBEsol": -0.1, "RPBE": -0.19}, "log10_of_the_hop's_rate_per_s": {"100 °C": {"r²SCAN": -14.2, "PBEsol": -16.6, "RPBE": -12.6, "spread": 4.0}, "400 °C": {"r²SCAN": -1.9, "PBEsol": -3.2, "RPBE": -1.0, "spread": 2.2}}, "host_settled_by_eV": {"r²SCAN": 0.08}, "in_r²SCAN": {"with_no_vacancy": {"distance_from_the_site_Å": 0.4, "neighbours": {"N": {"count": 3, "shortest_Å": 2.05, "mean_Å": 2.1}, "Si": {"count": 1, "shortest_Å": 2.36, "mean_Å": 2.36}, "W": {"count": 5, "shortest_Å": 2.66, "mean_Å": 2.77}}, "charge_e": -0.12, "volume_Å³": 16.4, "moment_μB": 0.0}, "at_the_start": {"neighbours": {"N": {"count": 4, "shortest_Å": 2.07, "mean_Å": 2.11}, "Si": {"count": 1, "shortest_Å": 2.55, "mean_Å": 2.55}, "W": {"count": 4, "shortest_Å": 2.72, "mean_Å": 2.8}}, "charge_e": 0.42, "volume_Å³": 14.5, "moment_μB": 0.0}, "at_the_top": {"neighbours": {"N": {"count": 4, "shortest_Å": 1.94, "mean_Å": 2.13}, "Si": {"count": 1, "shortest_Å": 2.77, "mean_Å": 2.77}, "W": {"count": 3, "shortest_Å": 2.76, "mean_Å": 3.0}}, "charge_e": 0.66, "volume_Å³": 16.6, "moment_μB": 0.0}, "moving_most_across_the_top": "the guest", "at_the_end": {"neighbours": {"N": {"count": 5, "shortest_Å": 2.0, "mean_Å": 2.16}, "Si": {"count": 1, "shortest_Å": 2.8, "mean_Å": 2.8}, "W": {"count": 3, "shortest_Å": 2.7, "mean_Å": 2.84}}, "charge_e": 0.64, "volume_Å³": 14.7, "moment_μB": 0.0, "cell's_moment_μB": 0.6}, "jump_Å": 2.5, "neighbours_left_behind": 4, "other_atoms_that_moved_over_1_Å": [], "band": [[0.0, 0.0], [0.0, -0.02], [0.2, 0.2], [1.0, 1.75], [1.8, 2.06], [2.5, 0.83], [2.5, 0.74]], "band's_warnings": ["neb_end_point"], "moved_with_spin": false, "rise_in_the_cell's_pressure_from_start_to_top_GPa": 1.62, "estimated_change_at_a_relaxed_volume_eV": {"barrier": 0.04}}}], "run_times": ["r²SCAN relaxations and elastic bands in our DFT code, for a hop into a vacancy, 4 runs (111 atoms): 37 to 59 s each on one H200.", "searches for lower electronic states, and single points in r²SCAN, PBEsol and RPBE, in our DFT code, 10 runs (111 to 112 atoms): 36 to 120 s each on one H200.", "a search for paths on the learned potential PET-MAD-S 1.6, 4 runs (111 atoms): 727 to 810 s each on 4 vCPUs (AMD EPYC).", "r²SCAN relaxations and elastic bands in our DFT code, for a hop into a vacancy, 4 runs (111 atoms): 537 to 3,173 s each on 16 vCPUs (AMD EPYC).", "r²SCAN relaxations in our DFT code, of a guest on the host's site, 4 runs (112 atoms): 116 to 170 s each on 8 vCPUs (AMD EPYC).", "searches for lower electronic states, and single points in r²SCAN, PBEsol and RPBE, in our DFT code, 6 runs (112 atoms): 838 to 1,153 s each on 16 vCPUs (AMD EPYC, Intel Xeon).", "r²SCAN relaxation of an element's crystal in our DFT code, 2 runs (1 atoms): 9 s each on 8 vCPUs (AMD EPYC).", "PBEsol relaxation of an element's crystal in our DFT code, 2 runs (1 atoms): 7 s each on 8 vCPUs (AMD EPYC).", "RPBE relaxation of an element's crystal in our DFT code, 2 runs (1 atoms): 8 to 9 s each on 8 vCPUs (AMD EPYC).", "searches for lower electronic states, and single points in r²SCAN, PBEsol and RPBE, in our DFT code (112 atoms): 33 s on one H100."]}